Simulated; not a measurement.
{"host": "amorphous Ta₇₅Si₂₅", "what": "The cells of an amorphous conductor, as hosts for diffusing guests.", "lab_check": "Only four hosts' densities were compared with measured ones, and with no pass mark. The main method's was 3% under that of Ta–Si–N (from Pokela et al.'s atomic density, 1991), 7% over that of Ni–P (Ogi et al., 2002), 0.2% under that of CuZr (as quoted in arXiv:2508.11989), and 3% under that of Pd₄Si (as quoted by Rodríguez et al., 2022).", "method": "Plane-wave PAW r²SCAN, with a Gaussian smearing of 0.1 eV. The lattices and values are on a shifted 2×2×2 mesh, and the atoms were last relaxed at the one k-point (¼, ¼, ¼). PBEsol's and RPBE's densities only scale those cells to the same pressure. The states at the Fermi level are a mean over 0.5 eV, of both spins. Neighbours lie within 0.45 Å of the sum of the two covalent radii.", "cells": "3 periodic cells with no surface, chosen from four or five for a low energy and no strong Bragg peak, though so small a cell can be partly ordered or demixed. Learned potentials quenched them from the melt (NEP89, under 1 GPa, at about 4 and 60 K/ps). The learned PET-MAD-S 1.6 annealed each briefly and kept whichever of 770 or more local disturbances, swaps of unlike atoms among them, lowered it, and r²SCAN relaxed it to about zero stress. Such a glass can still settle further, and a deposited film can be more porous, less pure or crystalline.", "atoms_in_a_cell": {"Si": 25, "Ta": 75}, "in_r²SCAN_without_spin": {"density_g_cm3": 13.92, "one_cell's_rough_bulk_modulus_GPa": 210, "states_at_the_Fermi_level_per_eV_and_atom": 0.59, "mean_Bader_charges_e": {"Si": -1.31, "Ta": 0.44}}, "density_g_cm3": {"r²SCAN": 13.92, "PBEsol": 14.13, "RPBE": 13.5}, "neighbours_in_r²SCAN": {"Si around Si": {"count": 0.27, "mean_Å": 2.47}, "Ta around Si": {"count": 8.89, "mean_Å": 2.7}, "Si around Ta": {"count": 2.96, "mean_Å": 2.7}, "Ta around Ta": {"count": 11.14, "mean_Å": 3.13}}, "cells_in_r²SCAN_Å": [{"lattice": [[11.702, 0.051, 0.033], [0.052, 11.879, -0.155], [0.032, -0.152, 12.245]], "atoms": "Si 6.98 1.98 11.67; Si 0.21 8.76 7.80; Si 2.55 -0.06 11.05; Si 11.12 3.51 9.46; Si 3.49 11.00 4.91; Si 0.21 2.73 0.22; Si 9.90 3.48 3.78; Si 11.61 9.55 3.89; Si 10.03 0.04 4.34; Si 3.55 2.91 1.59; Si 11.64 6.23 7.78; Si 5.25 6.29 2.68; Si 3.63 0.70 8.88; Si 8.19 7.68 9.42; Si 6.60 10.67 0.74; Si 1.56 6.89 11.38; Si 3.59 9.79 9.97; Si 4.30 4.57 10.39; Si 8.46 7.04 5.34; Si 10.29 9.61 11.74; Si 6.05 1.11 3.72; Si 0.77 5.64 1.90; Si 4.16 4.25 5.82; Si 4.04 7.93 6.85; Si 8.09 4.40 11.89; Ta 7.52 10.25 8.12; Ta 11.61 8.09 1.08; Ta 11.29 7.63 5.57; Ta 2.34 7.88 8.82; Ta 2.97 7.38 1.37; Ta 9.18 6.99 11.95; Ta 2.25 10.00 2.53; Ta 5.57 6.23 5.30; Ta 7.77 4.95 4.06; Ta 9.45 5.40 9.45; Ta 9.66 2.52 11.29; Ta 8.98 2.88 7.95; Ta 5.58 8.39 9.17; Ta 8.82 0.25 6.81; Ta 6.32 10.99 5.34; Ta 7.64 6.10 1.62; Ta 1.84 0.82 6.90; Ta 6.58 8.42 6.50; Ta 6.48 3.63 6.67; Ta 0.62 3.60 7.29; Ta 0.95 2.98 2.70; Ta 7.76 2.78 1.92; Ta 3.52 3.17 8.08; Ta 0.21 4.92 4.47; Ta 1.89 9.33 5.88; Ta 6.92 8.24 3.57; Ta 8.11 2.07 4.90; Ta 11.38 0.21 11.41; Ta 6.62 6.14 10.70; Ta 11.15 10.85 1.64; Ta 2.17 2.92 5.18; Ta 11.04 2.04 5.58; Ta 10.29 10.33 9.24; Ta 9.57 7.96 7.45; Ta 1.80 5.18 9.38; Ta 4.38 10.45 7.41; Ta 5.87 8.09 0.78; Ta 8.68 9.16 1.53; Ta 10.08 4.60 1.53; Ta 9.03 9.56 4.91; Ta 4.63 1.51 5.89; Ta 11.53 5.03 11.50; Ta 1.79 0.79 1.12; Ta 10.37 1.54 2.08; Ta 0.92 0.12 4.12; Ta 2.30 6.06 6.24; Ta 1.54 2.10 10.04; Ta 6.23 1.10 7.98; Ta 11.08 1.08 8.51; Ta 11.19 7.68 10.11; Ta 4.13 10.35 0.20; Ta 9.74 4.91 6.23; Ta 7.98 11.49 2.88; Ta 7.45 5.91 7.62; Ta 4.11 8.32 4.23; Ta 1.42 7.41 3.63; Ta 3.44 1.08 3.36; Ta 4.70 5.77 8.18; Ta 5.40 3.58 3.56; Ta 9.98 7.06 3.11; Ta 2.39 4.56 0.03; Ta 5.48 1.14 1.24; Ta 5.36 4.53 0.57; Ta 7.65 9.45 11.00; Ta 8.40 0.57 9.71; Ta 11.24 10.80 6.33; Ta 5.79 11.54 10.46; Ta 6.62 3.51 9.60; Ta 3.04 5.13 3.34; Ta 8.61 0.11 0.27; Ta 5.13 10.55 2.80; Ta 1.39 9.57 11.61; Ta 1.41 10.84 8.75; Ta 4.02 7.21 11.05; Ta 4.25 2.04 11.16"}, {"lattice": [[12.089, 0.155, -0.063], [0.155, 11.738, -0.222], [-0.063, -0.218, 12.015]], "atoms": "Si 1.47 6.55 10.77; Si 2.37 9.73 8.78; Si 11.56 3.60 2.39; Si 4.14 5.06 6.74; Si 9.66 3.83 9.54; Si 0.24 10.79 5.00; Si 11.70 6.63 6.01; Si 7.76 1.84 5.64; Si 10.06 0.57 7.84; Si 10.42 9.85 0.16; Si 9.41 0.23 2.74; Si 9.60 7.68 3.22; Si 1.20 2.87 8.28; Si 8.20 7.76 6.34; Si 4.99 7.39 0.52; Si 3.99 1.01 7.05; Si 0.87 8.03 2.13; Si 4.76 6.85 4.85; Si 4.11 10.43 1.33; Si 3.55 8.77 4.65; Si 6.58 10.41 1.85; Si 0.56 11.41 10.40; Si 3.32 1.78 11.33; Si 5.86 3.02 2.25; Si 7.40 10.62 9.68; Ta 2.08 10.23 3.15; Ta 5.79 9.46 11.39; Ta 0.93 5.27 1.05; Ta 10.07 10.89 9.81; Ta 9.41 5.68 5.38; Ta 5.18 5.55 8.93; Ta 11.11 6.04 10.18; Ta 3.03 6.51 2.61; Ta 6.57 5.76 6.46; Ta 5.70 2.96 6.70; Ta 4.83 11.01 3.76; Ta 2.70 10.46 6.32; Ta 1.40 3.75 10.65; Ta 0.86 10.50 0.72; Ta 8.25 11.33 0.17; Ta 2.08 0.91 4.93; Ta 11.57 4.81 7.76; Ta 2.73 8.46 0.45; Ta 3.65 5.32 11.38; Ta 11.40 1.91 9.57; Ta 7.27 6.85 3.95; Ta 7.88 8.09 1.24; Ta 9.36 5.23 2.37; Ta 7.95 9.78 3.96; Ta 5.91 8.95 5.81; Ta 3.50 3.66 1.38; Ta 2.06 5.80 5.47; Ta 10.63 0.86 0.53; Ta 6.61 6.58 10.84; Ta 10.30 7.91 8.05; Ta 6.33 5.46 1.63; Ta 5.40 0.94 9.95; Ta 9.64 2.59 3.96; Ta 5.22 8.44 2.74; Ta 7.33 3.93 4.20; Ta 8.51 5.02 11.59; Ta 6.32 11.67 5.95; Ta 11.05 9.82 2.81; Ta 11.99 1.02 3.17; Ta 2.26 5.36 8.53; Ta 10.73 3.79 -0.07; Ta 11.82 4.00 5.04; Ta 11.91 6.35 3.45; Ta 4.59 4.55 4.14; Ta 3.11 10.83 11.03; Ta 11.93 1.61 6.44; Ta 7.05 3.58 9.09; Ta 7.08 0.88 3.38; Ta 8.25 2.70 1.39; Ta 4.54 1.94 4.24; Ta 0.92 2.05 0.56; Ta 3.82 3.13 8.95; Ta 10.67 7.28 0.74; Ta 8.52 10.11 7.31; Ta 3.73 7.76 7.17; Ta 9.44 3.12 7.01; Ta 10.51 8.88 5.42; Ta 3.81 7.87 9.97; Ta 2.24 0.69 9.03; Ta 6.67 8.10 8.55; Ta 8.55 5.87 8.46; Ta 8.26 1.72 10.79; Ta 5.38 0.84 0.94; Ta 2.76 0.90 2.15; Ta 9.76 11.74 5.13; Ta 8.87 8.28 10.52; Ta 1.00 7.72 7.88; Ta 0.14 8.75 10.40; Ta 5.73 3.30 11.55; Ta 1.09 8.32 4.94; Ta 4.96 10.37 8.36; Ta 1.88 3.56 3.39; Ta 7.65 0.96 8.20; Ta 2.58 3.19 6.21; Ta 12.03 10.51 7.60"}, {"lattice": [[11.965, -0.119, 0.183], [-0.121, 11.892, 0.074], [0.185, 0.075, 11.974]], "atoms": "Si 1.18 1.33 0.29; Si 2.95 1.36 8.72; Si 6.27 2.33 6.61; Si 2.92 10.66 2.90; Si 3.50 4.64 8.12; Si 11.69 6.46 7.82; Si 6.00 4.06 11.32; Si 9.38 7.17 3.43; Si 9.06 1.84 0.92; Si 1.69 7.00 4.73; Si 9.91 2.38 8.63; Si 4.92 7.18 3.17; Si 7.89 3.92 5.40; Si 4.98 10.31 5.99; Si 6.16 0.87 10.44; Si 5.97 0.62 3.07; Si 9.16 11.23 6.75; Si 11.39 9.61 9.31; Si 3.46 6.83 6.78; Si 0.72 5.30 11.11; Si 7.24 8.02 3.11; Si 6.78 7.69 10.78; Si 9.12 9.63 0.71; Si 1.49 0.88 5.43; Si 9.37 6.38 8.41; Ta 5.81 7.63 5.56; Ta 10.29 11.77 4.39; Ta 0.94 0.09 9.94; Ta 3.48 5.00 11.17; Ta 7.17 9.75 7.18; Ta 1.85 9.34 9.65; Ta 6.79 5.43 3.60; Ta 2.04 6.53 9.09; Ta 8.01 11.25 2.44; Ta 1.16 8.69 2.43; Ta 8.27 11.80 11.51; Ta 5.02 11.23 0.68; Ta 3.59 1.26 2.00; Ta 8.38 2.04 3.47; Ta 1.38 4.91 6.54; Ta 0.76 10.16 4.80; Ta 7.06 7.41 8.29; Ta 11.68 9.36 11.91; Ta 9.92 11.71 9.30; Ta 3.78 5.28 4.67; Ta 11.19 7.11 10.44; Ta 8.60 6.93 0.96; Ta 2.73 6.16 2.25; Ta 3.81 11.24 10.07; Ta 5.55 6.29 0.68; Ta 1.92 7.53 11.90; Ta 5.50 2.92 4.15; Ta 3.35 8.83 4.76; Ta 6.40 1.79 0.93; Ta 3.85 8.74 1.51; Ta 2.54 11.15 7.23; Ta 6.65 9.13 0.80; Ta 5.71 4.89 6.57; Ta 3.91 0.37 4.70; Ta 0.44 2.06 7.65; Ta 7.67 0.91 8.33; Ta 5.31 5.92 9.47; Ta 9.35 1.87 6.19; Ta 11.00 4.51 9.38; Ta 8.96 8.82 10.18; Ta 11.46 6.50 1.69; Ta 5.67 9.96 3.51; Ta 8.30 2.76 10.63; Ta 11.66 11.21 7.21; Ta 11.18 7.15 5.23; Ta 11.20 2.12 11.03; Ta 0.98 0.43 2.84; Ta 7.17 0.08 5.30; Ta 5.21 2.91 8.99; Ta 7.56 4.15 1.30; Ta 6.50 10.22 9.88; Ta 1.59 3.81 1.03; Ta 3.36 2.62 6.49; Ta 8.72 9.39 4.90; Ta 3.85 2.00 11.31; Ta 2.02 10.68 0.33; Ta 11.26 2.54 2.19; Ta 4.29 8.93 8.08; Ta 10.78 11.76 1.09; Ta 7.96 4.15 8.05; Ta 8.24 5.60 10.61; Ta 0.47 5.02 3.68; Ta 1.78 3.39 9.64; Ta 4.31 8.49 10.79; Ta 9.69 4.67 3.60; Ta 10.57 9.40 2.85; Ta 1.21 8.49 6.99; Ta 4.52 3.93 1.73; Ta 2.38 2.99 3.76; Ta 10.13 4.47 0.29; Ta 10.04 8.71 7.34; Ta 10.44 4.53 6.49; Ta 8.33 6.49 5.88; Ta 11.65 2.49 4.99; Ta 5.18 0.17 7.71"}], "run_times": ["r²SCAN relaxations of a host's cell, and its pressures in PBEsol and RPBE, in the DFT code, 3 runs (100 atoms): 52 to 56 s each on one H200.", "r²SCAN relaxations of a host's cell, and its pressures in PBEsol and RPBE, in the DFT code (100 atoms): 52 s on one H100.", "a search for open vacancies on the learned potential PET-MAD-S 1.6, 3 runs (100 atoms): 1,549 to 1,553 s each on 8 vCPUs (AMD EPYC).", "a search for paths on the learned potential PET-MAD-S 1.6, 3 runs (99 atoms): 1,719 to 2,224 s each on 4 vCPUs (AMD EPYC).", "r²SCAN relaxations and elastic bands in the DFT code, for a hop into a vacancy, 9 runs (99 atoms): 31 to 55 s each on one H200.", "r²SCAN relaxations and elastic bands in the DFT code, for a hop into a vacancy, 3 runs (99 atoms): 42 to 50 s each on one H100.", "searches for lower electronic states, and single points in r²SCAN, PBEsol and RPBE, in the DFT code, 2 runs (100 atoms): 44 to 47 s each on one H200.", "searches for lower electronic states, and single points in r²SCAN, PBEsol and RPBE, in the DFT code (100 atoms): 52 s on one H100.", "r²SCAN relaxations at two volumes in the DFT code (100 atoms): 11 s on one H200."]}